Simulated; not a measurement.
{"formula": "Y2RhIr", "space_group": "P4/mmm", "property": "Mössbauer parameters", "of": {"nucleus": "193Ir"}, "method": {"name": "r²SCAN", "program": "dft", "known_error": "These runs use the DFT code's usual PAW data, as the ground state did."}, "notes": ["The hyperfine field rests on the calculated magnetic order, leaves out its orbital and dipolar parts, which can be as large, and isn't given as a value. It has hardly been tested at this nucleus, and may be several times off.", "Spin–orbit coupling is left out, which can move the gradients at and beside Ir. In our tests it moved some heavy elements' by next to nothing, and Bi's in Bi₂Se₃ by over half.", "The gradients are those of the magnetic state, whose order, uneven filling of the orbitals or slight distortion can give a site a gradient or an asymmetry that the structure's symmetry forbids."], "caution": "Some of these results are doubtful; see the notes after them.", "structure": {"cell": {"a": 3.419, "c": 6.825}, "sites": [["Y", "2g", 0, 0, 0.2512], ["Rh", "1c", 0.5, 0.5, 0], ["Ir", "1d", 0.5, 0.5, 0.5]], "relaxed_in": "r²SCAN", "starting_structure": "a calculated one from the Open Quantum Materials Database"}, "values": {"sites": {"Ir": {"isomer_shift_mm_per_s": 1.54, "quadrupole_splitting_mm_per_s": -0.05, "contact_hyperfine_field_T": null}}}, "ground_state": {"method": "r²SCAN", "program": "dft", "energy_above_hull_meV_per_atom": 16, "magnetic_order": "ferromagnetic"}, "notes_on_the_results": {"notes": ["The parameters are for atoms at rest. Velocities are for the γ ray of 73 keV. The splitting has the sign of eQVzz, for the ground level's tabulated quadrupole moment Q of +751 mb (Stone, IAEA, INDC(NDS)-0833, 2021).", "At Ir, a coarser mesh of k-points changes the quadrupole splitting by 0.04 mm/s.", "So its gradient, in 10²¹ V/m², isn't given as a value: Vzz = −0.29 along c and η = 0.", "At Ir the calculation gives a contact hyperfine field of +80.6 T, counted as positive along the crystal's net spin moment.", "By Löwdin's projections in the DFT code, Ir's d orbitals hold 8.13 electrons, and dxy + dx²−y² − (dxz + dyz)/2 − dz² is 0.00, with z along the axis of Vzz. These counts move charge from anions to cations, so they compare only between sites with like neighbours, and to about 0.03 electron. A positive imbalance makes Vzz more positive, but uneven p orbitals, which aren't counted, often outweigh it.", "The isomer shift is against Ir metal, from the density at the nucleus by a straight line that is fitted to the measured shifts of 7 sites. So few sites make the known error itself unsure, and five of them are complex ions, which we calculated in salts of our own choice.", "The remaining notes are on the crystal's structure and ground state.", "The crystal lies 16 meV per atom above another structure of this formula, one from the Materials Project in space group Fm-3m.", "DFT often gives a metal weak moments that the real one lacks, so this one's may not be real."]}, "run_times": {"this_property": ["r²SCAN single point with electric field gradients (4 atoms, 12,672 k-points, spin-polarised): 2.1 min on 16 vCPUs (Intel Xeon).", "r²SCAN single point with electric field gradients on a coarser k-mesh as a check (4 atoms, 5,054 k-points, spin-polarised): 1.8 min on 4 vCPUs (Intel Xeon).", "r²SCAN single point (4 atoms, 2,744 k-points, spin-polarised): 1.9 min on 4 vCPUs (Intel Xeon).", "Together these used 49 vCPU-minutes."]}}